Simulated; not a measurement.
{"formula": "C22H24N2O8", "space_group": "P-1", "property": "electric field gradients and quadrupole couplings", "method": {"name": "r²SCAN+rVV10", "program": "dft", "known_error": "In our tests on 74 crystals, 83 quadrupole couplings of various elements lay typically 10% from the measured ones, and within 25% four times in five, though small ones can be far off."}, "notes": ["The gradients are for atoms at rest. Vzz is the tensor's principal value of largest size. A coupling is the size of eQVzz/h, for the isotope's tabulated quadrupole moment Q (Stone, IAEA, INDC(NDS)-0833, 2021). A site's number counts its element's sites in the structure's order.", "Our tests had no ²H, and no ¹⁴N in a molecule. Where water or a CH₃, NH₃ or NH₄ group turns, a measured coupling is an average, and can be far smaller.", "The remaining notes are on the crystal's structure and ground state.", "In a crystal of molecules, the gap in r²SCAN+rVV10 was typically 35 to 45% narrower than by G₀W₀ in our tests."], "caution": "Some of these results are doubtful; see the notes after them.", "structure": {"cell": {"a": 5.563, "b": 9.214, "c": 10.993, "alpha": 117.03, "beta": 95.55, "gamma": 86.04}, "sites": [["C", "2i", 0.0051, 0.1456, 0.3899], ["C", "2i", 0.1336, 0.6402, 0.8349], ["C", "2i", 0.1485, 0.7786, 0.9568], ["C", "2i", 0.2013, 0.8695, 0.5383], ["C", "2i", 0.2015, 0.7472, 0.388], ["C", "2i", 0.296, 0.6086, 0.7332], ["C", "2i", 0.3267, 0.894, 0.9824], ["C", "2i", 0.4098, 0.7788, 0.3244], ["C", "2i", 0.4414, 0.6572, 0.1794], ["C", "2i", 0.4732, 0.7153, 0.755], ["C", "2i", 0.4916, 0.8617, 0.8791], ["H", "2i", -0.0027, 0.5529, 0.817], ["H", "2i", 0.0259, 0.8023, 0.0351], ["H", "2i", 0.0301, 0.7532, 0.3324], ["H", "2i", 0.1316, 0.0547, 0.2103], ["H", "2i", 0.1948, 0.995, 0.5518], ["H", "2i", 0.2196, 0.6238, 0.3789], ["H", "2i", 0.2775, 0.4975, 0.6376], ["H", "2i", 0.3456, 0.4099, 0.9649], ["H", "2i", 0.3697, 0.8591, 0.5944], ["H", "2i", 0.3904, 0.8992, 0.3268], ["H", "2i", 0.3996, 0.3063, 0.3207], ["H", "2i", 0.4191, 0.2203, 0.6169], ["O", "2i", 0.0094, 0.9565, 0.7422], ["O", "2i", 0.1707, 0.2392, 0.4472], ["O", "2i", 0.3007, 0.5462, 0.1128], ["O", "2i", 0.3652, 0.32, 0.8688], ["N", "2i", 0.3397, 0.0312, 0.1008]], "relaxed_in": "r²SCAN+rVV10", "starting_structure": "a measured one from the Crystallography Open Database"}, "values": {"sites": {"C1": {"Vzz_1e21_V_per_m2": 3.98, "asymmetry": 0.82}, "C2": {"Vzz_1e21_V_per_m2": 3.66, "asymmetry": 0.19}, "C3": {"Vzz_1e21_V_per_m2": 2.75, "asymmetry": 0.43}, "C4": {"Vzz_1e21_V_per_m2": 0.64, "asymmetry": 0.61}, "C5": {"Vzz_1e21_V_per_m2": -0.77, "asymmetry": 0.87}, "C6": {"Vzz_1e21_V_per_m2": 3.46, "asymmetry": 0.15}, "C7": {"Vzz_1e21_V_per_m2": 2.61, "asymmetry": 0.79}, "C8": {"Vzz_1e21_V_per_m2": 0.76, "asymmetry": 0.69}, "C9": {"Vzz_1e21_V_per_m2": 4.14, "asymmetry": 0.8}, "C10": {"Vzz_1e21_V_per_m2": 2.9, "asymmetry": 0.4}, "C11": {"Vzz_1e21_V_per_m2": 2.59, "asymmetry": 0.8}, "H1": {"Vzz_1e21_V_per_m2": 2.76, "asymmetry": 0.05, "isotope": "2H", "quadrupole_coupling_size_MHz": 0.191, "highest_NQR_line_MHz": 0.146}, "H2": {"Vzz_1e21_V_per_m2": 2.81, "asymmetry": 0.07, "isotope": "2H", "quadrupole_coupling_size_MHz": 0.194, "highest_NQR_line_MHz": 0.149}, "H3": {"Vzz_1e21_V_per_m2": 2.7, "asymmetry": 0.02, "isotope": "2H", "quadrupole_coupling_size_MHz": 0.187, "highest_NQR_line_MHz": 0.141}, "H4": {"Vzz_1e21_V_per_m2": 2.12, "asymmetry": 0.16, "isotope": "2H", "quadrupole_coupling_size_MHz": 0.146, "highest_NQR_line_MHz": 0.116}, "H5": {"Vzz_1e21_V_per_m2": 2.73, "asymmetry": 0.03, "isotope": "2H", "quadrupole_coupling_size_MHz": 0.189, "highest_NQR_line_MHz": 0.143}, "H6": {"Vzz_1e21_V_per_m2": 2.74, "asymmetry": 0.02, "isotope": "2H", "quadrupole_coupling_size_MHz": 0.189, "highest_NQR_line_MHz": 0.143}, "H7": {"Vzz_1e21_V_per_m2": 2.74, "asymmetry": 0.05, "isotope": "2H", "quadrupole_coupling_size_MHz": 0.19, "highest_NQR_line_MHz": 0.144}, "H8": {"Vzz_1e21_V_per_m2": 2.23, "asymmetry": 0.17, "isotope": "2H", "quadrupole_coupling_size_MHz": 0.154, "highest_NQR_line_MHz": 0.122}, "H9": {"Vzz_1e21_V_per_m2": 2.69, "asymmetry": 0.03, "isotope": "2H", "quadrupole_coupling_size_MHz": 0.186, "highest_NQR_line_MHz": 0.141}, "H10": {"Vzz_1e21_V_per_m2": 2.72, "asymmetry": 0.04, "isotope": "2H", "quadrupole_coupling_size_MHz": 0.188, "highest_NQR_line_MHz": 0.143}, "H11": {"Vzz_1e21_V_per_m2": 2.72, "asymmetry": 0.06, "isotope": "2H", "quadrupole_coupling_size_MHz": 0.188, "highest_NQR_line_MHz": 0.144}, "H12": {"Vzz_1e21_V_per_m2": 2.6, "asymmetry": 0.03, "isotope": "2H", "quadrupole_coupling_size_MHz": 0.18, "highest_NQR_line_MHz": 0.137}, "O1": {"Vzz_1e21_V_per_m2": 12.4, "asymmetry": 0.18, "isotope": "17O", "quadrupole_coupling_size_MHz": 7.68, "highest_NQR_line_MHz": 2.29}, "O2": {"Vzz_1e21_V_per_m2": -14.9, "asymmetry": 0.06, "isotope": "17O", "quadrupole_coupling_size_MHz": 9.2, "highest_NQR_line_MHz": 2.76}, "O3": {"Vzz_1e21_V_per_m2": -13.1, "asymmetry": 0.33, "isotope": "17O", "quadrupole_coupling_size_MHz": 8.11, "highest_NQR_line_MHz": 2.38}, "O4": {"Vzz_1e21_V_per_m2": 12.3, "asymmetry": 0.16, "isotope": "17O", "quadrupole_coupling_size_MHz": 7.6, "highest_NQR_line_MHz": 2.27}, "N": {"Vzz_1e21_V_per_m2": -8.22, "asymmetry": 0.3, "Vzz_axis": "at 59° to its shortest bond (to C)", "isotope": "14N", "quadrupole_coupling_size_MHz": 4.06, "highest_NQR_line_MHz": 3.35}}}, "ground_state": {"method": "r²SCAN+rVV10", "program": "dft", "energy_above_hull_meV_per_atom": 156, "magnetic_order": "none"}, "notes_on_the_results": {"notes": ["By Löwdin's projections, N's p orbital along the axis of Vzz holds 1.55 electrons, and the two across it 1.16 each on average. These counts move charge from anions to cations, so they compare only between sites with like neighbours, and to about 0.03 electron. In our tests such counts followed large changes of a gradient, but not always those of about 10%.", "Where the asymmetry is near 1, Vzz's sign and axis say little.", "The remaining notes are on the crystal's structure and ground state.", "Its volume ends 9% smaller and its cell's b ends 8% shorter than in the measured structure from which it began. The calculation leaves out thermal and zero-point expansion."]}, "run_times": {"this_property": ["r²SCAN+rVV10 single point with electric field gradients (56 atoms, 84 k-points): 28 s on 16 vCPUs (Intel Xeon).", "r²SCAN+rVV10 single point (56 atoms, 84 k-points): 40 s on 16 vCPUs (Intel Xeon).", "Together these used 18 vCPU-minutes."]}}